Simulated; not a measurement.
{"formula": "Sc3CuO", "space_group": "Cmcm", "property": "surface energy and work function", "of": {"face": "(1 3 0)", "termination": "Cu, with Sc at 0.17 Å beneath it as cut"}, "method": {"name": "r²SCAN on a slab", "program": "dft", "known_error": "In our r²SCAN tests, work functions were 0.2 eV too low on average and up to 0.7 (37 faces of 16 crystals), and five elements' mean surface energies within 21% of measurement; compounds' are untested."}, "notes": ["The slab was started in the crystal's magnetic order, and no other was tried at the face.", "The surface stress is rough: in our test on one face of a metal, it went from 0.8 to 1.9 N/m with the mesh and the thickness.", "The cut breaks 27.8 Sc–Sc (3.08 to 3.36 Å), 9.3 Sc–Cu (2.70 to 2.71 Å) and 6.2 Sc–O (2.25 Å) bonds per nm², for the two new faces together.", "The slab is bare and stoichiometric. A learned potential (PET-OMat) chose its cut and starting positions, from which r²SCAN relaxed it. A reconstruction may have been missed, and no other thickness was tried.", "The remaining notes are on the crystal's structure and ground state.", "r²SCAN binds monovalent Cu in oxides too weakly against divalent Cu and the metal, by about 0.1 eV for each Cu atom in our test against measurement. So it makes Cu₂O unstable against CuO and Cu, though the real one is stable."], "caution": "The crystal's structure or ground state is in some doubt; see the notes after the results.", "structure": {"cell": {"a": 3.29, "b": 11.266, "c": 8.659}, "sites": [["Sc", "4c", 0, 0.0579, 0.25], ["Sc", "8f", 0, 0.3713, 0.06], ["Cu", "4c", 0, 0.7477, 0.25], ["O", "4a", 0, 0, 0]], "relaxed_in": "r²SCAN", "starting_structure": "a calculated one from the Alexandria database", "slab": {"atoms": 50, "thickness_A": 12.4, "surface_cell": {"a": 7.49, "b": 8.66, "gamma": 90.0}}}, "values": {"surface_energy_J_per_m2": 1.3, "work_function_eV": 3.29, "tensile_surface_stress_averaged_over_directions_N_per_m": 1.4, "outer_atoms_move_out_from_slab_middle_A": {"Cu": -0.24}}, "ground_state": {"method": "r²SCAN", "program": "dft", "energy_above_hull_meV_per_atom": 60, "magnetic_order": "none"}, "notes_on_the_results": {"notes": ["The remaining notes are on the crystal's structure and ground state.", "The crystal lies 60 meV per atom above another structure of this formula, one from our own calculations in space group R-3c."]}, "run_times": {"this_property": ["The learned potential PET-OMat, first guess at the structure, which DFT may not use (10 atoms): 10 s on 4 vCPUs (AMD EPYC).", "The learned potential PET-OMat, screening and relaxations of candidate slabs, 3 runs (at most 96 atoms): from 32 s (1 face) to 3.1 min (13 faces) on 16 vCPUs (AMD EPYC), summing to 4.4 min.", "r²SCAN relaxation in a fixed cell, 5 runs (spin-polarised, cell with vacuum): from 97 s (20 atoms, 55 k-points, 5 steps) to 4.8 min (50 atoms, 25 k-points, 5 steps) on 16 vCPUs (AMD EPYC), summing to 20 min.", "r²SCAN single point, 10 runs (spin-polarised): from 81 s (10 atoms, 1,428 k-points) to 7.2 min (20 atoms, 170 k-points, cell with vacuum) on 16 vCPUs (AMD EPYC), summing to 35 min.", "Together these used 16 vCPU-hours.", "These runs were for 5 cuts of its faces together."]}}